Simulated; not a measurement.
{"compound": "Cu(thd)2", "formula": "C22H38CuO4", "g_per_mol": 430.1, "ligands_with_charges_guessed_from_their_bond_lengths": {"thd": "CC(C)(C)C(=O)C=C([O-])C(C)(C)C, bound by 2 O"}, "crystal": "The start is a measured structure (Patnaik et al., 1996, doi:10.1107/S0108270195012157; COD 2004752). As it's used here, it's in P2_1/c and is made of molecules, with 2 C22H38CuO4 in a primitive cell.", "method": "Plane-wave PAW DFT in VASP 6.6.1, at 520 eV, without spin–orbit coupling. rev-vdW-DF2 relaxed the crystal, with its cell and in its starting symmetry unless a mode at Γ proved clearly unstable, and the free molecule. r²SCAN-D4, r²SCAN+rVV10 and, in all but the dearest crystals, PBE0-D4 are single points on those structures. The compound is taken to stay this crystal and to evaporate whole: melting, other crystal forms, the loss of a ligand and decomposition weren't calculated, so a value doesn't show that it can be sublimed. Each molecule is in a cube that keeps it over 9 Å from its images, with a dipole correction. The crystal's k-mesh is 2×2×2 for its energies, in a primitive cell of 10.1×11.0×11.4 Å, and repeats over at least 10.5 Å for its relaxation. PBE0's exact exchange is cut off at 7 Å in both phases. No larger or smaller molecule was tried in the vapour. Every method shares rev-vdW-DF2's harmonic vibrations. The crystal has no thermal expansion or disorder, which overstates the entropy of sublimation and the pressure. The gas is ideal, with one conformer and any mirror image. Above its melting point the real pressure is the liquid's, which is lower. The vibrations come from finite differences, of 0.007 Å in the gas and 0.015 Å in the crystal, in a cell of 260 atoms at one k-point, with Phonopy and no dipole–dipole correction. Imaginary modes count as real, and none as under 8 cm⁻¹. By our own approximation, each group that can turn has a weak further spring, so that its entropy tends to a free rotor's and doesn't grow without limit.", "known_errors": ["In a check against measurements, rev-vdW-DF2 met our marks for enthalpies and temperatures, but missed our mark for changes between like compounds. They're mostly halides, carbonyls, cyclopentadienyls and β-diketonates, with no amide or alkoxide. Some vibrations, single points and gases' shapes were redone after its first scores.", "On 69 measured crystals the enthalpy's mean error was 13% in rev-vdW-DF2, 13% in r²SCAN-D4, 19% in r²SCAN+rVV10 and 11% in PBE0-D4, with biases of +8%, +3%, +17% and +3%. Part of that is the measurements', as two of one compound differ by 13% on average, in the 39 that have several. In rev-vdW-DF2 the change between 92 like pairs was off by 14 kJ/mol (81% of its mean size), with the right sign in 40 of the 53 changes of 10 kJ/mol or more.", "On 29, the kelvins at which a measured pressure is reached were off by 8%, 12%, 8% and 12%, in that order of methods, and the pressures by a mean 1.0, 1.6, 1.0 and 1.7 powers of ten. For the 16 metal-organics, hypothetical packings included, log10 of the calculated pressure over the measured one averaged +1.2, +1.9, +0.1 and +2.4, and 9 M(acac)3's entropies of sublimation were 12 to 20% too high, which r²SCAN+rVV10's high enthalpies offset.", "Hypothetical packings were off by 24% in 25 enthalpies and 15% in 6 temperatures, in rev-vdW-DF2. The worst temperature, ZrBr4's, was off by -44%.", "A second DFT program, our DFT code, repeated 44 early crystals' static energies on the same structures. It differed by a mean 1.5% in r²SCAN+rVV10, but was always lower in rev-vdW-DF2: by 4 to 7% for compounds with carbon, and by up to 18% for halides.", "In small crystals, 680 eV (six tested) or finer grids (five) moved the static energies by 0.6% at most. Another 3 Å on the least vacuum and the mesh's least repeat (eleven) moved them by up to 0.3%, or 2% in SbI3. A larger cell for the vibrations moved six crystals' entropies by up to 1.6%, and their lowest optical modes by up to 7%, but in 39 whose first cell had forces of over 0.04 eV/Å it moved the entropy by up to 6%, and in 17 of those a low mode by 10 to 58%. ", "For a random 30 early molecules of over 35 atoms, a longer search of the gas's shapes, from another seed, gained at most 0.6 kJ/mol (0.3% of the static energy). "], "spin": {"net_unpaired_electrons": "1", "about": "The lowest that was found in r²SCAN, for the molecule in its starting shape. It's held in both phases, with the crystal's molecules parallel.", "others_in_kJ_per_mol_above_it": {"3": 288}}, "sublimation": [{"change": "Cu(thd)2, crystal → Cu(thd)2, gas", "static_energy_kJ_per_mol": {"rev-vdW-DF2": 148.9, "r²SCAN-D4": 135.2, "r²SCAN+rVV10": 154.8, "PBE0-D4": 127.7, "range": "27.1 kJ/mol, 19% of their mean size"}, "enthalpy_at_298_K_kJ_per_mol": {"rev-vdW-DF2": 145.9, "r²SCAN-D4": 132.2, "r²SCAN+rVV10": 151.8, "PBE0-D4": 124.7, "range": "27.1 kJ/mol, 20% of their mean size"}, "entropy_at_298_K_and_1_bar_J_per_mol_K": 270, "zero_point_change_kJ_per_mol": -2.1}], "vapour_pressure_over_the_crystal": {"°C": [25, 125, 175, 225], "log10_Pa": {"r²SCAN-D4": [-4.0, 1.7, 3.6, 5.1], "r²SCAN+rVV10": [-7.5, -0.8, 1.4, 3.1], "PBE0-D4": [-2.7, 2.7, 4.5, 5.9]}, "K_at_which_it_is_133_Pa_(1_Torr)": {"rev-vdW-DF2": 450, "r²SCAN-D4": 407, "r²SCAN+rVV10": 469, "PBE0-D4": 384, "range": "85 K, 20% of their mean size"}}, "parts_of_the_first_static_energy_kJ_per_mol": {"parting_the_rigid_molecules_in_rev-vdW-DF2": 149.8, "their_relaxing_in_the_gas_in_rev-vdW-DF2": -0.9, "the_D4_term_of_r²SCAN-D4": 90.7, "the_D4_term_of_PBE0-D4": 144.4}, "in_rev-vdW-DF2": {"mean_bonds_Å": {"measured": {"Cu–O": 1.891}, "relaxed_crystal": {"Cu–O": 1.92}, "gas": {"Cu–O": 1.922}}, "crystal": {"density_g_per_cm3": 1.218, "short_contacts_between_molecules_Å": {"C···H": 2.76, "H···H": 2.27, "C···C": 3.56, "Cu···C": 3.59}, "lowest_optical_modes_at_Γ_cm-1": "25 30 35 41 44 45 50 52 52 54 55 60", "space_group": "P2_1/c", "hall_symbol": "-P 2ybc", "cell_Å_and_degrees": [10.111, 10.982, 11.394, 90.0, 112.079, 90.0], "fractional_sites": "Cu 0.5000 0.0000 0.5000; O 0.5685 0.1426 0.4425; O 0.3158 0.0703 0.4655; C 0.3585 0.2636 0.3909; C 0.4997 0.2420 0.4016; C 0.2742 0.1777 0.4225; C 0.6219 0.2826 0.2536; C 0.5080 0.4591 0.3190; C 0.7255 0.3608 0.4777; C 0.0694 0.3331 0.3582; C 0.0231 0.1093 0.3175; C 0.1123 0.1900 0.5402; C 0.5864 0.3381 0.3626; C 0.1198 0.2052 0.4084; H 0.3114 0.3515 0.3551; H 0.6868 0.3469 0.2234; H 0.6817 0.1970 0.2838; H 0.5238 0.2629 0.1708; H 0.5785 0.5230 0.2953; H 0.4798 0.5022 0.3939; H 0.4103 0.4489 0.2333; H 0.7952 0.4227 0.4507; H 0.7826 0.2747 0.5122; H 0.7036 0.4031 0.5563; H 0.1340 0.4042 0.4225; H 0.0726 0.3479 0.2639; H 0.9579 0.3452 0.3496; H 0.0578 0.0171 0.3531; H 0.0260 0.1176 0.2219; H 0.9118 0.1222 0.3092; H 0.0016 0.2040 0.5332; H 0.1467 0.0981 0.5777; H 0.1812 0.2571 0.6080"}, "gas": {"Cu(thd)2": {"search": "The learned potential OrbMol-v2 relaxed 24 shaken starts, with any groups turned, and no other isomer tried. DFT relaxed the shape that it has in the crystal's start, and the potential's lowest. They ended within 0.3 kJ/mol.", "ligand_atoms_at_bonding_distance": "Cu has 4 O", "dipole_D_in_r²SCAN": 0.0, "symmetry_within_0.3_Å": {"symmetry_number": 4}, "lowest_modes_cm-1": "7 13 21 27 27 28 45 62 83 93 99 110", "structure_Å": "Cu 0.000 0.000 0.000; O 1.102 -1.225 -0.989; O 0.852 1.539 -0.773; O -1.102 1.225 0.989; O -0.852 -1.539 0.773; C 2.404 0.386 -2.167; C -2.404 -0.386 2.167; C 2.028 -0.923 -1.825; C 1.806 1.539 -1.633; C -2.028 0.923 1.825; C -1.806 -1.539 1.633; C 3.324 -2.975 -1.290; C 1.638 -2.982 -3.161; C 3.827 -1.791 -3.443; C 1.037 3.676 -2.642; C 2.722 3.682 -0.772; C 3.399 2.951 -3.073; C -1.638 2.982 3.161; C -3.827 1.791 3.443; C -3.324 2.975 1.290; C -3.399 -2.951 3.073; C -1.037 -3.676 2.642; C -2.722 -3.682 0.772; C 2.722 -2.151 -2.445; C 2.261 2.951 -2.048; C -2.722 2.151 2.445; C -2.261 -2.951 2.048; H 3.203 0.514 -2.888; H -3.203 -0.514 2.888; H 3.786 -3.892 -1.689; H 4.102 -2.402 -0.760; H 2.546 -3.255 -0.567; H 2.086 -3.899 -3.576; H 1.190 -2.413 -3.991; H 0.839 -3.262 -2.460; H 4.272 -2.717 -3.840; H 4.635 -1.211 -2.969; H 3.438 -1.216 -4.297; H 1.308 4.710 -2.905; H 0.685 3.171 -3.556; H 0.210 3.698 -1.918; H 3.597 3.182 -0.325; H 1.917 3.704 -0.025; H 3.008 4.717 -1.018; H 3.665 3.992 -3.317; H 4.303 2.459 -2.683; H 3.106 2.454 -4.011; H -2.086 3.899 3.576; H -0.839 3.262 2.460; H -1.190 2.413 3.991; H -4.272 2.717 3.840; H -4.635 1.211 2.969; H -3.438 1.216 4.297; H -3.786 3.892 1.689; H -2.546 3.255 0.567; H -4.102 2.402 0.760; H -3.665 -3.992 3.317; H -4.303 -2.459 2.683; H -3.106 -2.454 4.011; H -0.210 -3.698 1.918; H -0.685 -3.171 3.556; H -1.308 -4.710 2.905; H -3.597 -3.182 0.325; H -3.008 -4.717 1.018; H -1.917 -3.704 0.025"}}}, "doubts": ["Some of these results are doubtful; see the notes after them."], "notes_on_the_results": {"doubts": ["Free Cu(thd)2 has 2 modes under 15 cm⁻¹ in size. Unless it's only a group's turning, such a mode swings too far in the harmonic model, and each may overstate the pressure two to four times."]}, "run_times": ["r²SCAN single point on a molecule, to choose its spin, in VASP, 2 runs (65 atoms): 165 to 576 s each on 16 vCPUs (AMD EPYC, Intel Xeon).", "rev-vdW-DF2 relaxation of a crystal and its cell in VASP (130 atoms): 1,008 s on 16 vCPUs (AMD EPYC).", "rev-vdW-DF2 force constants of a crystal by finite differences in VASP, 15 runs (260 atoms): 2,767 to 6,413 s each on 32 vCPUs (AMD EPYC, Intel Xeon).", "phonons and free energies from the force constants, in Phonopy (130 atoms): 6 s on 4 vCPUs (AMD EPYC).", "single points on a crystal, up to r²SCAN+rVV10, in VASP (130 atoms): 2,085 s on 16 vCPUs (AMD EPYC).", "single points on a crystal, up to PBE0, in VASP (130 atoms): 8,371 s on 32 vCPUs (Intel Xeon).", "rev-vdW-DF2 single point on a molecule in its crystal's shape, in VASP (65 atoms): 619 s on 16 vCPUs (AMD EPYC).", "a search of a molecule's shapes, with the learned potential OrbMol-v2 (65 atoms): 214 s on 8 vCPUs (AMD EPYC).", "rev-vdW-DF2 relaxation of a molecule in VASP, 2 runs (65 atoms): 1,796 to 2,011 s each on 16 vCPUs (AMD EPYC, Intel Xeon).", "rev-vdW-DF2 force constants of a molecule by finite differences in VASP, 3 runs (65 atoms): 3,278 to 5,028 s each on 16 vCPUs (AMD EPYC).", "single points on a molecule, up to r²SCAN+rVV10, in VASP (65 atoms): 1,600 s on 16 vCPUs (AMD EPYC).", "single points on a molecule, up to PBE0, in VASP (65 atoms): 1,817 s on 16 vCPUs (AMD EPYC)."]}